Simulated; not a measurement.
{"fragment": "CH2OH", "formula": "CH3O", "covered_by": "(Cp)*, 4 in the cell, or 2.4 a nm²", "abbreviations": {"Cp": "cyclopentadienyl, C5H5"}, "face": "Mo(321)", "about": "Part of a network of reactions for the thermal atomic layer deposition of Mo on itself. The slab was cut from the crystal at rev-vdW-DF2's lattice (a = 3.149 Å), and is 8.2 Å thick, with its lowest 45% of atoms held. It has narrow (110) terraces, between close-packed steps. In rev-vdW-DF2's tests of this slab with Cl, CO and an adatom, a finer k-mesh than the energies' moved an energy of adsorption by up to 0.02 eV (0.9%), a wider cell (where the site was the same) by 0.010 eV (0.5%), and more held layers by 0.007 eV (0.4%), where the percentages are of those energies' mean size.", "method": "Plane-wave PAW DFT in our DFT code. rev-vdW-DF2 made the structures and vibrations, from starts that learned potentials proposed, and r²SCAN+rVV10, optB88-vdW and RPBE are single points on those structures. optB88-vdW is close kin to rev-vdW-DF2, so their agreement shows little. RPBE has no dispersion, so it binds large fragments too weakly, to the slab and to each other. A star marks what is adsorbed. Energies are electronic, with no zero-point energy unless they say so. PET-MAD ran with D3 dispersion. The slab is Mo99, with its lowest 45 atoms held, in a cell of 1.67 nm² by 25 Å, with a dipole correction. Its k-mesh is 2×2 shifted for structures and 2×2 shifted for energies, which are extrapolated from a Gaussian smearing of 0.2 eV. Each energy had a search for lower electronic states. rev-vdW-DF2's also tested for a magnet, and the other methods have spin only where it found one. In a bond or a structure the slab's atoms are marked (s) and the layer's (l), and z is from the slab's highest atom under the layer alone. Atoms count as bonded within 1.22 times the sum of their covalent radii plus 0.1 Å, and hollows of different stacking aren't told apart. Wavenumbers are with the slab held still, so by the reduced mass the stretch of a bond to one of its atoms is too low, by up to about half where that atom is much the lighter. The layer is held still too, so the stretch of a heavy atom's bond to one of its light atoms can be several times too low. The layer's copies are spectators, and whatever the equation names is added to them. Every structure has that same count, which stay whole on the slab but are arranged anew, and its energy is taken against the layer alone, as its own search arranged it, which needn't be the lowest way. What is added can squeeze the spectators into the rest of a small cell, which can cost more than on a wide face at this coverage. Only a metal atom that is added, bare or in a complex, may bond to spectators, and not if one of its ligands is their like. Any other bond to one counts as another species, and so as another step. Whether such a layer would form, or last at a process's temperature, isn't tested here.", "the_layer_alone_in_rev-vdW-DF2": {"copies_by_their_bonds": {"C to 1 Mo; C to 2 Mo (×4)": 2, "C to 1 Mo (×4); C to 2 Mo": 2}}, "known_errors": ["Against 9 binding energies of H, O and small molecules on Ru, Rh and Ir, derived from measurements, the mean absolute error was 0.33 eV (29% of the mean size) in rev-vdW-DF2, 0.49 (43%) in r²SCAN+rVV10, 0.33 (29%) in optB88-vdW and 0.29 (25%) in RPBE. In rev-vdW-DF2, all of them were too strong. RPBE's error is mostly that of NH₃ and two alkanes, which it binds too weakly or not at all. In rev-vdW-DF2, 7 differences between them of over 0.2 eV (0.61 on average) were 25% off, and 100% had the right sign. So rev-vdW-DF2 missed our pass mark (0.2 eV and 25%, with differences under 50% off and 85% right in sign). Trends between faces are barely tested. No measured case had a halogen, a precursor or a large ligand, or was on Mo or a compound.", "That check is of clean faces. Among spectators only two values were checked, water's binding among O on Ru and CO's barrier to burning among O on Rh (with 0.44 of a layer, against the measured 0.5), and the mean absolute error was 0.18 eV (20% of the mean size) in rev-vdW-DF2, 0.33 (37%) in r²SCAN+rVV10, 0.18 (21%) in optB88-vdW and 0.27 (30%) in RPBE. These are too few for a pass.", "A lower arrangement may exist. A fragment that is no step's reactant has seldom had such a start.", "Of 161 random states and tops on covered faces, a search twice as long from another seed found one lower by over 0.1 eV for 29 (18%), by 1.12 eV at most, and only a higher one for 25. It found one for 1 of the 2 that had none.", "In 14 random cases with no spin in the narrower cells, VASP's r²SCAN+rVV10 gave the saddles' heights over their two ends within 0.008 eV of this program's on average (1.0% of their mean size), and 0.04 eV at worst."], "search": "The learned potential PET-MAD relaxed 65 starts, and then 48 changes to the lowest. Some were set aside, as a spectator broke up (7 starts); it bonded to a spectator (6 starts). Another learned potential relaxed the lowest again. DFT relaxed 4 of the proposed structures.", "reaction": "CH4(g) + H2O(g) → CH2OH* + 1.5 H2(g)", "its_energy_eV": {"covered": {"rev-vdW-DF2": 0.9, "r²SCAN+rVV10": 0.88, "optB88-vdW": 0.88, "RPBE": 1.93, "range": "1.05 eV, 92% of their mean size (0.02 eV without RPBE)", "signs": "agree"}, "clean": {"rev-vdW-DF2": 0.3, "r²SCAN+rVV10": 0.24, "optB88-vdW": 0.29, "RPBE": 0.98}}, "rise_from_the_clean_face_eV": {"rev-vdW-DF2": 0.6, "r²SCAN+rVV10": 0.64, "optB88-vdW": 0.59, "RPBE": 0.95, "range": "0.36 eV, 52% of their mean size (0.05 eV without RPBE)", "signs": "agree"}, "in_rev-vdW-DF2": {"bonded": "C to 2 Mo; O to 1 Mo", "bonded_on_the_clean_face": "C to 2 Mo; O to 1 Mo", "bonds_to_the_slab_Å": {"C1–Mo(s)": [2.31, 2.4], "O4–Mo(s)": [2.28]}, "own_bonds_Å": {"C1–H2": 1.11, "C1–H3": 1.1, "C1–O4": 1.45, "O4–H5": 1.01}, "bader_charge_e": -0.52, "bader_charges_e": {"C1": 0.03, "H2": 0.02, "H3": 0.01, "O4": -1.07, "H5": 0.49}, "work_function_eV": {"the_layer_alone": 3.46, "with_it": 3.47}, "wavenumbers_cm-1": "163 192 225 265 329 513 664 887 1073 1122 1273 1372 2822 2848 2971", "to_the_nearest_spectators_Å": ["H2–H(l) 2.17", "C1–H(l) 2.41", "O4–C(l) 2.85"], "structure_Å": "C1 0.00 0.00 1.57; H2 0.43 1.03 1.58; H3 0.19 -0.48 2.54; O4 -1.44 0.11 1.45; H5 -1.65 0.81 0.75; Mo(s) -0.90 -1.41 -0.16; Mo(s) 1.52 -0.19 -0.15; H(l) 1.08 3.08 1.33; H(l) 2.20 0.31 2.50; C(l) -2.35 -2.52 2.08"}, "notes": ["Some of the clean face's values are from a cell of another width."], "run_times": ["a search for a fragment's layers with the learned potential PET-MAD (189 atoms): 6,942 s on 16 vCPUs (AMD EPYC).", "anneals by molecular dynamics, and relaxations with a learned potential, and not DFT (139 atoms): 116 s on one shared H100.", "relaxations with a learned potential, and not DFT, 2 runs (139 to 144 atoms): 2 s each on one shared H100.", "rev-vdW-DF2 relaxation of a slab in our DFT code, 8 runs (139 to 144 atoms): 289 to 1,277 s each on 16 vCPUs (AMD EPYC, Intel Xeon).", "rev-vdW-DF2 single point on a slab in our DFT code, with a search for lower electronic states, 5 runs (139 to 144 atoms): 64 to 1,587 s each on 16 vCPUs (AMD EPYC, Intel Xeon).", "a search for a fragment's poses with the learned potential PET-MAD (104 atoms): 198 s on 16 vCPUs (AMD EPYC).", "a search for a fragment's poses among spectators with the learned potential PET-MAD (144 atoms): 807 s on 16 vCPUs (AMD EPYC).", "r²SCAN+rVV10 single point on a slab in our DFT code, with a search for lower electronic states, 2 runs (139 to 144 atoms): 306 to 346 s each on 16 vCPUs (AMD EPYC).", "optB88-vdW single point on a slab in our DFT code, with a search for lower electronic states, 2 runs (139 to 144 atoms): 95 to 190 s each on 16 vCPUs (Intel Xeon).", "RPBE single point on a slab in our DFT code, with a search for lower electronic states, 2 runs (139 to 144 atoms): 70 to 71 s each on 16 vCPUs (AMD EPYC, Intel Xeon).", "rev-vdW-DF2 force constants of an adsorbate by finite differences in our DFT code (144 atoms): 1,110 s on 16 vCPUs (AMD EPYC)."]}